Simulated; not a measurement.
{"formula": "FeCo2Sn3", "space_group": "Pmma", "property": "shifts of the vibrations at Γ with pressure", "method": {"name": "harmonic modes at Γ, from force constants by displacements in r²SCAN, in cells with 2% less and more volume, with the shape and atoms relaxed, in the same magnetic order", "program": "The DFT code, with our own scripts for the modes and their slopes", "known_error": "In our only test on a metal, Sb, the slope was nearly twice the measured one, while in 14 insulators without moments, half of 62 measured slopes, all under 10 cm⁻¹ per GPa, were met within 0.4."}, "notes": ["A Grüneisen parameter is −d ln ν/d ln V, and a slope is that times the frequency over the bulk modulus, both at zero pressure and 0 K.", "Under 50 cm⁻¹ neither a Grüneisen parameter nor a slope counts as a value, since a small error in the forces can change them much.", "In our tests, two codes' Grüneisen parameters differed by up to 0.15 for lines above 170 cm⁻¹, and mostly by up to 0.4 for those from 90 to 150, and none under 90 was compared. For a line near 90 cm⁻¹ that pressure softens fast, they were −5.9 and −4.4.", "In our tests on 20 non-magnetic metals in r²SCAN, 1.5 times the k-points along each axis changed the highest line's Grüneisen parameter by 3% or less in 18, and by 10 and 14% in the other two.", "The k-points can move a metal's low modes far: in our tests a denser mesh raised one by half in one metal, and made a large imaginary one real in another.", "Wavevectors q are in the reciprocal axes of the conventional cell.", "The values leave out spin–orbit coupling.", "The remaining notes are on the crystal's structure and ground state.", "r²SCAN puts the magnetic metals Cr, Fe and Co too low in energy beside many of their compounds, so one that has been made can seem unstable, most of all where that element is among its competing phases. r²SCAN puts grey tin, the reference for Sn, about 0.1 eV per atom too far below white tin, the metal (against the real difference in Mehl et al., arXiv:2010.07168). So a metal's formation energy can be about 0.1 eV too high for each Sn atom, as our fit to measured intermetallics also finds, with a wide scatter. That changes its energy above the hull only where elemental Sn is a competing phase.", "r²SCAN can give a metal moments that are too large, or that the real one lacks, and can choose the wrong order."], "caution": "Some of these results are doubtful; see the notes after them.", "values": {"highest_mode_slope_cm-1_per_GPa": 4.9, "highest_mode_gruneisen_parameter": 1.85, "least_gruneisen_parameter_of_modes_from_50_cm-1": 0.0, "modes": [{"frequency_cm-1": 46, "symmetry": "B3u", "allowed_in": "infrared", "gruneisen_parameter": null, "slope_cm-1_per_GPa": null, "kinetic_energy_and_motion": "Sn 77%"}, {"frequency_cm-1": 68, "symmetry": "B2u", "allowed_in": "infrared", "gruneisen_parameter": 3.0, "slope_cm-1_per_GPa": 2.0, "kinetic_energy_and_motion": "Sn 51%, Co 36%"}, {"frequency_cm-1": 81, "symmetry": "B3g", "allowed_in": "Raman", "gruneisen_parameter": 0.6, "slope_cm-1_per_GPa": 0.5, "kinetic_energy_and_motion": "Sn 97%"}, {"frequency_cm-1": 93, "symmetry": "B3u", "allowed_in": "infrared", "gruneisen_parameter": 1.1, "slope_cm-1_per_GPa": 1.0, "kinetic_energy_and_motion": "Sn 76%, Co 16%"}, {"frequency_cm-1": 96, "symmetry": "B2g", "allowed_in": "Raman", "gruneisen_parameter": 0.0, "slope_cm-1_per_GPa": 0.0, "kinetic_energy_and_motion": "Sn 68%, Co 32%"}, {"frequency_cm-1": 96, "symmetry": "B1u", "allowed_in": "infrared", "gruneisen_parameter": 0.5, "slope_cm-1_per_GPa": 0.4, "kinetic_energy_and_motion": "Sn 78%"}, {"frequency_cm-1": 98, "symmetry": "B2u", "allowed_in": "infrared", "gruneisen_parameter": 0.4, "slope_cm-1_per_GPa": 0.4, "kinetic_energy_and_motion": "Sn 89%"}, {"frequency_cm-1": 107, "symmetry": "Ag", "allowed_in": "Raman", "gruneisen_parameter": 1.2, "slope_cm-1_per_GPa": 1.3, "kinetic_energy_and_motion": "Sn 95%"}, {"frequency_cm-1": 109, "symmetry": "B3g", "allowed_in": "Raman", "gruneisen_parameter": 1.8, "slope_cm-1_per_GPa": 1.9, "kinetic_energy_and_motion": "Co 51%, Sn 49%"}, {"frequency_cm-1": 124, "symmetry": "Au", "allowed_in": "neither Raman nor infrared", "gruneisen_parameter": 3.8, "slope_cm-1_per_GPa": 4.6, "kinetic_energy_and_motion": "Co 100%"}, {"frequency_cm-1": 136, "symmetry": "B1u", "allowed_in": "infrared", "gruneisen_parameter": 1.9, "slope_cm-1_per_GPa": 2.6, "kinetic_energy_and_motion": "Sn 96%"}, {"frequency_cm-1": 151, "symmetry": "Ag", "allowed_in": "Raman", "gruneisen_parameter": 1.6, "slope_cm-1_per_GPa": 2.4, "kinetic_energy_and_motion": "Sn 100%"}, {"frequency_cm-1": 153, "symmetry": "B2g", "allowed_in": "Raman", "gruneisen_parameter": 1.2, "slope_cm-1_per_GPa": 1.8, "kinetic_energy_and_motion": "Sn 100%"}, {"frequency_cm-1": 153, "symmetry": "B3u", "allowed_in": "infrared", "gruneisen_parameter": 1.7, "slope_cm-1_per_GPa": 2.5, "kinetic_energy_and_motion": "Co 88%"}, {"frequency_cm-1": 158, "symmetry": "B3g", "allowed_in": "Raman", "gruneisen_parameter": 2.4, "slope_cm-1_per_GPa": 3.7, "kinetic_energy_and_motion": "Sn 96%"}, {"frequency_cm-1": 158, "symmetry": "B2u", "allowed_in": "infrared", "gruneisen_parameter": 2.1, "slope_cm-1_per_GPa": 3.3, "kinetic_energy_and_motion": "Co 74%"}, {"frequency_cm-1": 161, "symmetry": "Ag", "allowed_in": "Raman", "gruneisen_parameter": 1.7, "slope_cm-1_per_GPa": 2.6, "kinetic_energy_and_motion": "Sn 100%"}, {"frequency_cm-1": 164, "symmetry": "B3u", "allowed_in": "infrared", "gruneisen_parameter": 2.5, "slope_cm-1_per_GPa": 3.9, "kinetic_energy_and_motion": "Fe 74%, Sn 24%"}, {"frequency_cm-1": 167, "symmetry": "B2g", "allowed_in": "Raman", "gruneisen_parameter": 1.4, "slope_cm-1_per_GPa": 2.4, "kinetic_energy_and_motion": "Sn 100%"}, {"frequency_cm-1": 176, "symmetry": "B1u", "allowed_in": "infrared", "gruneisen_parameter": 1.73, "slope_cm-1_per_GPa": 3.0, "kinetic_energy_and_motion": "Co 58%, Sn 26%, Fe 17%"}, {"frequency_cm-1": 181, "symmetry": "B3u", "allowed_in": "infrared", "gruneisen_parameter": 1.8, "slope_cm-1_per_GPa": 3.2, "kinetic_energy_and_motion": "Co 75%, Sn 19%"}, {"frequency_cm-1": 187, "symmetry": "B1u", "allowed_in": "infrared", "gruneisen_parameter": 1.57, "slope_cm-1_per_GPa": 2.9, "kinetic_energy_and_motion": "Fe 57%, Co 41%"}, {"frequency_cm-1": 192, "symmetry": "Ag", "allowed_in": "Raman", "gruneisen_parameter": 2.75, "slope_cm-1_per_GPa": 5.2, "kinetic_energy_and_motion": "Co 95%"}, {"frequency_cm-1": 199, "symmetry": "B3u", "allowed_in": "infrared", "gruneisen_parameter": 1.54, "slope_cm-1_per_GPa": 3.0, "kinetic_energy_and_motion": "Fe 80%"}, {"frequency_cm-1": 210, "symmetry": "B3g", "allowed_in": "Raman", "gruneisen_parameter": 1.87, "slope_cm-1_per_GPa": 3.8, "kinetic_energy_and_motion": "Sn 58%, Co 42%"}, {"frequency_cm-1": 217, "symmetry": "B2g", "allowed_in": "Raman", "gruneisen_parameter": 1.64, "slope_cm-1_per_GPa": 3.5, "kinetic_energy_and_motion": "Co 67%, Sn 33%"}, {"frequency_cm-1": 222, "symmetry": "B2u", "allowed_in": "infrared", "gruneisen_parameter": 2.39, "slope_cm-1_per_GPa": 5.2, "kinetic_energy_and_motion": "Co 58%, Sn 39%"}, {"frequency_cm-1": 222, "symmetry": "B1u", "allowed_in": "infrared", "gruneisen_parameter": 1.84, "slope_cm-1_per_GPa": 4.0, "kinetic_energy_and_motion": "Fe 79%"}, {"frequency_cm-1": 229, "symmetry": "Au", "allowed_in": "neither Raman nor infrared", "gruneisen_parameter": 1.74, "slope_cm-1_per_GPa": 3.9, "kinetic_energy_and_motion": "Fe 100%"}, {"frequency_cm-1": 244, "symmetry": "B3u", "allowed_in": "infrared", "gruneisen_parameter": 1.99, "slope_cm-1_per_GPa": 4.8, "kinetic_energy_and_motion": "Co 74%, Sn 22%"}, {"frequency_cm-1": 247, "symmetry": "B1u", "allowed_in": "infrared", "gruneisen_parameter": 2.04, "slope_cm-1_per_GPa": 4.9, "kinetic_energy_and_motion": "Co 69%, Fe 18%"}, {"frequency_cm-1": 254, "symmetry": "B1u", "allowed_in": "infrared", "gruneisen_parameter": 1.98, "slope_cm-1_per_GPa": 4.9, "kinetic_energy_and_motion": "Co 86%"}, {"frequency_cm-1": 272, "symmetry": "B2u", "allowed_in": "infrared", "gruneisen_parameter": 1.85, "slope_cm-1_per_GPa": 4.9, "kinetic_energy_and_motion": "Fe 56%, Sn 40%"}], "bulk_modulus_GPa": 102, "percent_change_of_axes_for_1_percent_of_volume": {"a": 0.32, "b": 0.39, "c": 0.29}}, "structure": {"cell": {"a": 5.205, "b": 4.373, "c": 9.236}, "sites": [["Fe", "2a", 0, 0, 0], ["Co", "2c", 0, 0, 0.5], ["Co", "2e", 0.25, 0, 0.2432], ["Sn", "2e", 0.25, 0, 0.7427], ["Sn", "2f", 0.25, 0.5, 0.0876], ["Sn", "2f", 0.25, 0.5, 0.4153]], "relaxed_in": "r²SCAN", "starting_structure": "a calculated one, made by putting other elements into a structure from the Materials Project or the Crystallography Open Database and relaxing it with the learned potential PET-OMat"}, "ground_state": {"method": "r²SCAN", "program": "dft", "energy_above_hull_meV_per_atom": 141, "magnetic_order": "antiferromagnetic"}, "notes_on_the_results": {"notes": ["If it's really a metal, free electrons largely hide the infrared lines.", "Its harmonic spectrum, by frozen waves, has a mode of 81i cm⁻¹ at q = (1/3, 0, 0), so the crystal may distort at 0 K, and all of this is for the undistorted structure. r²SCAN can invent an imaginary mode in a magnetic metal: in our test it gave a stable ferromagnet (hcp Co) a large one, in two programs.", "The remaining notes are on the crystal's structure and ground state.", "Another structure of this formula, one from OQMD in space group Cmmm, lies 9 meV per atom below the crystal."]}, "run_times": {"this_property": ["r²SCAN relaxation in a fixed cell, 8 runs (24 atoms, 224 k-points, spin-polarised): from 63 s (1 step) to 1.9 min (4 steps) on 16 vCPUs (AMD EPYC), summing to 12 min.", "r²SCAN finite-difference Γ-point phonons with their ground state, 3 runs (24 atoms, 224 k-points, spin-polarised): 3.4 to 4.6 h each on 16 vCPUs (Intel Xeon), summing to 12 h.", "Together these used 193 vCPU-hours."]}}